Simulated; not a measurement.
{"material": "amorphous ZnSnO₃", "defect": "La in place of Sn", "method": "These results are calculated by density functional theory, in the hybrid HSE06 unless a key names another functional. The film is modelled by 6 periodic cells, with no surface, which were chosen from 8 for a low energy and a wide gap. First the learned potential PET-MAD-S 1.6 quenched them from the melt at about 60 K/ps, with springs to keep hot anions from pairing. r²SCAN then aged each by keeping whichever of over 100 local disturbances lowered it, and r²SCAN+rVV10 relaxed it to zero stress. Plain r²SCAN then relaxed its atoms once more. Each site is a random Sn atom of a cell. The film only relaxes about the defect, and isn't melted or annealed with it, so an impurity that was there during growth may be bonded otherwise. Our plane-wave PAW DFT code relaxed each charge at fixed volume and spin, first in r²SCAN (500 eV) from distorted starts and from the neighbouring charges' structures, and then in HSE06 (450 eV) from the best of those, at the k-point (¼, ¼, ¼), with Γ too for the band edges. Spin–orbit coupling and zero-point motion are left out. Charged cells have Kumagai and Oba's correction, and vertical levels that of Gake et al., both in our own code, with the film's dielectric constants from perturbation theory in r²SCAN, at Γ in one to three of its cells.", "known_error": "In our tests, mostly on vacancies, H and main-group guests in oxides and nitrides, a site's thermodynamic level in HSE06 moved by 0.05 eV in VASP at the same structures (root mean square), by 0.2 in a cell four times as large, and by 0.2 with 60% more starts, which moved a mean of six sites by 0.1. Most hardly moved, and a few by 1 eV or more. Those starts moved HSE06's vertical levels by 0.4 eV, and formation energies in both HSE06 and r²SCAN by 0.2, apart from two sites in Si₃N₄. Where we compared them, HSE06's gaps of such cells lay from about 1.5 eV under measured ones (SiO₂ and AlN) to about 1 over (Nb₂O₅), so whether a level near an edge is in a real film's gap isn't settled.", "check_against_measurements": "In HSE06, eleven vertical levels in amorphous oxides were 0.9 eV from measured absorption, photoemission and detrapping energies (root mean square), which misses our bar of 0.6, though an absorption also has the attraction that these leave out. The error in a change was 1.2 eV, against 2.1 for predicting none. HSE06's thermodynamic levels in two silicate glasses failed against redox potentials in melts: under 80% of pairs were in order, and changes were worse than predicting none. A melt compensates each charge and these cells don't, and the errors follow the defect's charge, by about 1 eV for each unit.", "definitions": "A level is the Fermi level at which two relaxed charges are equal in energy, whatever barrier lies between them. A vertical level keeps the atoms of its first charge, and has no attraction between electron and hole. Each method's edges are its own highest filled and lowest empty levels of the same cell with nothing added. They can be tail states, and they and the film's own traps can lie on the miscoordinated atoms that a fast quench leaves. U is the level at which a charge gains an electron less that at which it loses one. It is given only at sites where every carrier is on or beside the defect, and the spin on the La changes in both steps with no bond between anions made or broken, so its mean needn't be the difference of the mean levels. A carrier counts as spread if under about half of it lies in a sphere of 15 atoms' volume. So small a cell can't hold a shallow, hydrogen-like state. A state with no unpaired electron is spin-restricted. Each method has its own state of each charge, which is the lowest that it found, except that one with a spread carrier has to be 0.7 eV lower to count, and one with a carrier trapped elsewhere 0.5 eV. Charges that weren't tried can be lower, as the film itself can trap further carriers. A bond is any contact within 0.45 Å of the covalent radii's sum that no third atom bridges at over 80°. Formation energies have the Fermi level at the method's own valence edge, and exchange atoms with double hcp La and grey Sn. They leave out what the glass itself gained, where undoing the defect shows a gain. If the La held all the change, its formal valence would be the charge plus 4. An atom's spin or share is that in its Voronoi cell.", "charges_tried": ["0", "−1"], "site": "1 of 6", "place_angstrom": [10.82, 4.52, 8.84], "bonds_of_the_Sn_that_was_there_in_r2scan": "O at 2.00, O at 2.01, O at 2.02, O at 2.07, O at 2.22, O at 2.34 Å", "the_host_cells_atoms_by_number_of_bonds_in_r2scan": {"O": {"2": 1, "3": 37, "4": 25}, "Sn": {"4": 1, "5": 3, "6": 17}, "Zn": {"4": 13, "5": 8}}, "structure_before_relaxing_made_from_the_r2scan_host": {"lattice_angstrom": [[10.799, 0.252, 0.291], [0.252, 10.941, -0.074], [0.291, -0.074, 10.643]], "positions_angstrom": {"O1": [6.51, 0.92, 1.59], "O2": [8.51, 8.46, 8.79], "O3": [3.35, 7.03, 10.05], "O4": [1.83, 7.25, 5.17], "O5": [8.7, 5.5, 8.69], "O6": [9.95, 6.02, 1.6], "O7": [6.91, 10.3, 9.82], "O8": [4.83, 1.74, 10.33], "O9": [7.88, 2.51, 9.58], "O10": [3.38, 1.54, 7.78], "O11": [5.25, 3.6, 7.55], "O12": [9.6, 1.03, 5.96], "O13": [0.93, 9.76, 4.57], "O14": [3.6, 4.59, 0.73], "O15": [1.62, 7.01, 1.68], "O16": [9.94, 3.93, 10.55], "O17": [7.92, 3.6, 6.75], "O18": [5.85, 6.64, 6.92], "O19": [7.98, 9.49, 5.99], "O20": [0.37, 5.46, 3.86], "O21": [3.72, 10.07, 10.21], "O22": [7.04, 3.66, 1.33], "O23": [10.04, 3.41, 4.67], "O24": [1.67, 1.72, 10.28], "O25": [6.2, 4.75, 9.78], "O26": [8.6, 6.66, 6.14], "O27": [9.25, 11.02, 8.39], "O28": [8.6, 8.75, 1.28], "O29": [1.96, 3.29, 6.01], "O30": [10.8, 5.48, 7.01], "O31": [9.49, 2.58, 2.19], "O32": [4.8, 1.53, 5.27], "O33": [3.15, 5.47, 6.84], "O34": [3.21, 10.28, 5.42], "O35": [1.3, 3.38, 1.96], "O36": [5.71, 9.14, 1.21], "O37": [1.4, 10.39, 7.95], "O38": [10.59, 8.8, 6.87], "O39": [5.91, 4.59, 4.98], "O40": [3.18, 5.03, 4.1], "O41": [9.2, 10.91, 3.46], "O42": [5.79, 10.15, 3.89], "O43": [6.98, 7.64, 3.64], "O44": [5.98, 7.48, 9.57], "O45": [0.38, 8.91, 0.02], "O46": [1.98, 4.32, 9.0], "O47": [11.11, 6.68, 9.24], "O48": [5.64, 9.64, 7.41], "O49": [2.97, 8.11, 7.64], "O50": [1.06, 10.74, 1.96], "O51": [4.67, 7.82, 4.86], "O52": [1.94, 1.51, 4.16], "O53": [9.42, 0.45, 0.53], "O54": [4.78, 3.0, 2.86], "O55": [8.41, 5.19, 3.49], "O56": [4.76, 6.61, 2.02], "O57": [3.22, 8.94, 2.57], "O58": [7.09, 2.25, 4.18], "O59": [9.94, 8.42, 3.5], "O60": [6.85, 1.24, 7.35], "O61": [3.83, 0.55, 2.27], "O62": [10.58, 2.77, 7.88], "O63": [7.37, 6.58, 0.84], "Sn64": [2.48, 10.59, 3.38], "Sn65": [9.68, 7.17, 7.73], "Sn66": [8.8, 1.93, 7.72], "Sn67": [8.12, 4.8, 10.51], "Sn68": [9.74, 9.96, 5.19], "Sn69": [7.51, 10.16, 7.87], "Sn70": [2.51, 0.41, 9.1], "Sn71": [6.2, 2.79, 5.97], "Sn72": [8.1, 1.92, 0.8], "Sn73": [10.1, 9.98, 1.9], "Sn74": [10.3, 4.42, 2.87], "Sn75": [1.59, 5.22, 5.44], "Sn76": [5.09, 10.94, 0.46], "Sn77": [5.5, 1.13, 3.38], "Sn78": [1.82, 8.97, 6.3], "Sn79": [7.45, 8.41, 10.55], "Sn80": [4.7, 6.2, 0.04], "Sn81": [5.17, 8.38, 2.98], "Sn82": [8.53, 7.08, 2.59], "Sn83": [4.56, 5.96, 5.49], "Zn84": [5.11, 9.93, 5.66], "Zn85": [2.45, 8.61, 0.64], "Zn86": [6.69, 4.13, 3.25], "Zn87": [0.41, 2.14, 5.58], "Zn88": [4.82, 8.05, 8.12], "Zn89": [9.0, 1.83, 4.1], "Zn90": [2.35, 6.45, 8.49], "Zn91": [0.93, 7.38, 3.45], "Zn92": [10.67, 10.22, 9.44], "Zn93": [3.22, 3.55, 7.62], "Zn94": [0.45, 1.55, 1.29], "Zn95": [11.11, 7.16, 0.51], "Zn96": [2.97, 1.35, 5.91], "Zn97": [5.0, 3.22, 0.96], "Zn98": [6.78, 5.19, 7.82], "Zn99": [5.9, 2.32, 8.89], "Zn100": [7.08, 7.7, 5.61], "Zn101": [2.95, 5.79, 2.3], "Zn102": [2.87, 3.06, 3.32], "Zn103": [9.0, 4.88, 5.54], "Zn104": [2.08, 3.57, 0.09], "La105": [10.82, 4.52, 8.84]}}, "gap_in_hse06_ev": 2.4, "gap_in_r2scan_ev": 1.2, "levels": [{"charges": "0/−1", "above_valence_edge_in_hse06_ev": 0.45, "below_conduction_edge_in_hse06_ev": 1.95, "above_valence_edge_in_r2scan_ev": 0.12, "notes_on_hse06": ["Here the spin changes on the atoms beside the La, and hardly on the La itself."]}], "vertical_levels": [{"from_charge": "0", "to_charge": "−1", "above_valence_edge_in_hse06_ev": 1.9, "below_conduction_edge_in_hse06_ev": 0.51}], "states_in_hse06": [{"charge": "0", "unpaired_electrons": 1, "carriers": "on or beside the defect", "lowest_of_the_charges_tried_at_fermi_levels": "below 0.45 eV", "formation_energy_in_r2scan_ev": -3.17, "bonds_of_the_added_La": "O at 2.24, O at 2.29, O at 2.33, O at 2.46, O at 2.63, O at 2.63, O at 2.96, O at 3.04 Å", "atoms_with_most_spin": [{"atom": "O29", "spin": 0.62, "from_the_added_atom_angstrom": 3.0, "bonds": "Sn at 2.09, Zn at 2.15, La at 3.04 Å"}, {"atom": "O33", "spin": 0.27, "from_the_added_atom_angstrom": 3.7, "bonds": "Sn at 2.02, Sn at 2.10, Zn at 2.11, Zn at 2.20 Å"}], "other_minima": [{"uncorrected_energy_over_this_in_hse06_ev": -0.41, "unpaired_electrons": 1, "carriers": "some trapped elsewhere in the film"}, {"uncorrected_energy_over_this_in_hse06_ev": -0.09, "unpaired_electrons": 1, "carriers": "some trapped elsewhere in the film"}], "unpaired_electrons_tried_in_either_method": [1], "starts": {"HSE06": 3, "r²SCAN": 10}, "largest_force_ev_per_angstrom": 0.047, "relaxed_positions_of_atoms_that_moved_over_0.15_angstrom": {"O3": [3.54, 7.16, 9.96], "O5": [8.76, 5.54, 8.85], "O6": [9.87, 5.92, 1.47], "O9": [7.82, 2.28, 9.48], "O12": [9.44, 0.91, 5.83], "O14": [3.72, 4.64, 0.82], "O16": [9.65, 3.6, 10.69], "O18": [5.69, 6.57, 6.97], "O20": [0.41, 5.49, 3.7], "O24": [1.56, 1.82, 10.17], "O26": [8.34, 6.49, 6.42], "O27": [9.26, 10.9, 8.28], "O29": [1.96, 3.45, 6.17], "O30": [10.72, 5.55, 6.86], "O33": [3.05, 5.38, 6.75], "O38": [10.56, 8.68, 6.76], "O46": [2.38, 4.45, 9.16], "O47": [11.2, 6.81, 9.18], "O49": [2.97, 7.98, 7.48], "O52": [1.95, 1.53, 4.31], "O62": [10.65, 2.39, 7.64], "Sn66": [8.77, 1.79, 7.63], "Sn67": [8.14, 4.9, 10.63], "Sn75": [1.49, 5.32, 5.35], "Zn84": [5.08, 9.78, 5.65], "Zn87": [0.34, 1.9, 5.47], "Zn91": [0.99, 7.42, 3.32], "Zn93": [3.4, 3.57, 7.77], "Zn96": [3.05, 1.24, 5.97], "Zn98": [6.94, 5.31, 7.82], "Zn104": [2.27, 3.55, 0.17], "La105": [11.02, 4.2, 8.9]}}, {"charge": "−1", "unpaired_electrons": 0, "lowest_of_the_charges_tried_at_fermi_levels": "above 0.45 eV", "formation_energy_in_r2scan_ev": -3.05, "correction_included_in_hse06_ev": -0.01, "bonds_of_the_added_La": "O at 2.22, O at 2.28, O at 2.33, O at 2.43, O at 2.61, O at 2.69, O at 2.95, O at 3.12 Å", "unpaired_electrons_tried_in_either_method": [0], "starts": {"HSE06": 2, "r²SCAN": 7}, "largest_force_ev_per_angstrom": 0.035, "relaxed_positions_of_atoms_that_moved_over_0.15_angstrom": {"O9": [7.76, 2.32, 9.49], "O12": [9.46, 0.91, 5.87], "O14": [3.68, 4.63, 0.88], "O16": [9.6, 3.63, 10.71], "O24": [1.58, 1.82, 10.16], "O26": [8.49, 6.57, 6.28], "O46": [2.41, 4.44, 9.14], "O47": [11.19, 6.82, 9.2], "O62": [10.58, 2.41, 7.75], "Sn72": [8.16, 2.04, 0.74], "Zn104": [2.28, 3.53, 0.14], "La105": [11.03, 4.22, 8.96]}}]}